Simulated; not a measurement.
{"formula": "Cu7Ag", "space_group": "C2/m", "property": "orbital make-up of the electronic states", "method": {"name": "r²SCAN, with Löwdin's projections of the states", "program": "our DFT code", "known_error": "In our tests on 61 crystals, our DFT code and VASP agreed within 0.05 eV on a centre and 1 point on a share nine times in ten, but another choice of orbitals often changes a share by 10 to 60% of itself, and typically moves a centre by 0.1 eV, or by 0.3 for an early metal's d and 0.7 for a metal's p."}, "notes": ["Our DFT code projects the states on free atoms' orbitals, made orthogonal by Löwdin's method, and our own script averages over energy, so counts and shares are approximate.", "A shell's centre is the mean energy of the middle 80% of its filled states, over all its element's atoms, and its marks are the means around their 10% and 90% points. Its count includes its share of the bonds, so a formally empty shell has one too.", "Energies are from the Fermi level, and states are counted down to −12 eV. A shell may have gaps between its marks, so its centre is a mean and needn't be a level. Weight in a distant band can pull a mark far out, and the centre too.", "Densities of states are of both spins, and are converged to about 5%, except beside narrow peaks and in dips. Those at the Fermi level are averaged over about 0.1 eV, so beside a steep edge they take in its tail."], "caution": "Some of these results are doubtful; see the notes after them.", "structure": {"cell": {"a": 8.546, "b": 2.62, "c": 8.907, "beta": 101.45}, "sites": [["Cu", "2a", 0, 0, 0], ["Cu", "4i", 0.2406, 0, 0.3613], ["Cu", "4i", 0.2537, 0, 0.8799], ["Cu", "4i", 0.4933, 0, 0.2355], ["Ag", "2c", 0, 0, 0.5]], "relaxed_in": "r²SCAN", "starting_structure": "a calculated one from the Open Quantum Materials Database"}, "values": {"filled_shells": {"Cu 3d": {"electrons_per_atom": 9.8, "centre_eV": -2.91, "lower_mark_eV": -4.5, "upper_mark_eV": -1.8}, "Ag 4d": {"electrons_per_atom": 9.8, "centre_eV": -5.4, "lower_mark_eV": -6.7, "upper_mark_eV": -3.0}}, "states_at_the_fermi_level_per_eV_per_atom": 0.29, "mean_states_per_eV_per_atom_in_ranges_from_the_fermi_level": {"−1.5 to 0 eV": 0.33, "−0.3 to 0 eV": 0.29, "0 to 0.3 eV": 0.27, "0 to 1.5 eV": 0.26}, "shares_at_the_fermi_level_percent": {"Cu 3d": 30, "Ag 4d": 2, "the rest": 68}, "states_at_the_fermi_level_per_eV_per_atom_of_its_element": {"Cu 3d": 0.099, "Ag 4d": 0.049}}, "ground_state": {"method": "r²SCAN", "program": "our DFT code", "energy_above_hull_meV_per_atom": 57, "magnetic_order": "none"}, "notes_on_the_results": {"notes": ["Within 1.5 eV of the Fermi level the density of states, per eV and atom and averaged over about 0.1 eV, is highest (0.54) at the lower end of that range. Within 1.5 eV of the Fermi level it is lowest (0.25) at +1.00 eV.", "The rest of the states lies in shells that aren't named, such as most elements' outer s, or in no orbital, as between the atoms. At the Fermi level it is so large that the named shells are a poor description. Most metals' empty p shells aren't projected on, so their neighbours' counts and shares take in part of that weight.", "The remaining notes are on the crystal's structure and ground state.", "Another structure of this formula, one from OQMD in space group Pmmm, lies 7 meV per atom below the crystal."]}, "run_times": {"this_property": ["Our DFT code, r²SCAN single point with density of states (8 atoms, 784 k-points, 5,408-point k-mesh for the density of states): 55 s on 16 vCPUs (AMD EPYC)."]}}